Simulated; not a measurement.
{"formula": "Fe4Rh5Au", "space_group": "P4/mmm", "property": "Mössbauer parameters", "of": {"nucleus": "197Au"}, "method": {"name": "r²SCAN", "program": "dft", "known_error": "Those of linear gold(I) were 11 to 38% too small, and those of square-planar gold(III) up to 1.9 mm/s off, most of all where the measured one is near zero. These runs use the DFT code's usual PAW data, as the ground state did."}, "notes": ["The hyperfine field rests on the calculated magnetic order, leaves out its orbital and dipolar parts, which can be as large, and isn't given as a value. It has hardly been tested at this nucleus, and may be several times off.", "Spin–orbit coupling is left out, which can move the gradients at and beside Au. In our tests it moved some heavy elements' by next to nothing, and Bi's in Bi₂Se₃ by over half.", "The gradients are those of the magnetic state, whose order, uneven filling of the orbitals or slight distortion can give a site a gradient or an asymmetry that the structure's symmetry forbids.", "The remaining notes are on the crystal's structure and ground state.", "r²SCAN puts the magnetic metals Cr, Fe and Co too low in energy beside many of their compounds, so one that has been made can seem unstable, most of all where that element is among its competing phases.", "The magnetic orders were compared without spin–orbit coupling, which is strong on Rh, and can change which is lowest.", "r²SCAN can give a metal moments that are too large, or that the real one lacks, and can choose the wrong order."], "caution": "The crystal's structure or ground state is in some doubt; see the notes after the results.", "structure": {"cell": {"a": 2.999, "c": 15.49}, "sites": [["Fe", "2g", 0, 0, 0.0974], ["Fe", "2g", 0, 0, 0.2926], ["Rh", "1c", 0.5, 0.5, 0], ["Rh", "2h", 0.5, 0.5, 0.1918], ["Rh", "2h", 0.5, 0.5, 0.3788], ["Au", "1b", 0, 0, 0.5]], "relaxed_in": "r²SCAN", "starting_structure": "a calculated one from the Alexandria database"}, "values": {"sites": {"Au": {"isomer_shift_mm_per_s": null, "quadrupole_splitting_mm_per_s": 0.25, "Vzz_1e21_V_per_m2": 2.39, "asymmetry": 0, "Vzz_axis": "along c", "contact_hyperfine_field_T": null}}}, "ground_state": {"method": "r²SCAN", "program": "dft", "energy_above_hull_meV_per_atom": 1, "magnetic_order": "ferromagnetic"}, "notes_on_the_results": {"notes": ["The parameters are for atoms at rest. Velocities are for the γ ray of 77.3 keV. The splitting has the sign of eQVzz, for the ground level's tabulated quadrupole moment Q of +547 mb (Stone, IAEA, INDC(NDS)-0833, 2021).", "At Au the isomer shift comes out as +1.20 mm/s.", "At Au, a coarser mesh of k-points changes the quadrupole splitting by 0.02 mm/s.", "At Au the calculation gives a contact hyperfine field of −96.3 T, counted as positive along the crystal's net spin moment.", "By Löwdin's projections in the DFT code, Au's d orbitals hold 9.71 electrons, and dxy + dx²−y² − (dxz + dyz)/2 − dz² is +0.02, with z along the axis of Vzz. These counts move charge from anions to cations, so they compare only between sites with like neighbours, and to about 0.03 electron. A positive imbalance makes Vzz more positive, but uneven p orbitals, which aren't counted, often outweigh it.", "The isomer shift is against a source in Pt, from the density at the nucleus by a straight line that is fitted to the measured shifts of 12 sites. It misses those by nearly a fifth of their range, so the shift isn't given as a value.", "The remaining notes are on the crystal's structure and ground state.", "The crystal's relaxation moved far from the starting structure."]}, "run_times": {"this_property": ["r²SCAN single point with electric field gradients (10 atoms, 2,888 k-points, spin-polarised): 2.0 min on 16 vCPUs (Intel Xeon).", "r²SCAN single point with electric field gradients on a coarser k-mesh as a check (10 atoms, 1,350 k-points, spin-polarised): 5.8 min on 4 vCPUs (Intel Xeon).", "r²SCAN single point (10 atoms, 676 k-points, spin-polarised): 78 s on 16 vCPUs (Intel Xeon).", "Together these used 77 vCPU-minutes."]}}